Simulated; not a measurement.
{"formula": "Nb4C2AsP", "space_group": "P-6m2", "property": "electric field gradients and quadrupole couplings", "method": {"name": "r²SCAN", "program": "dft", "known_error": "In our tests on 74 crystals, 83 quadrupole couplings of various elements lay typically 10% from the measured ones, and within 25% four times in five, though small ones can be far off."}, "notes": ["The gradients are for atoms at rest. Vzz is the tensor's principal value of largest size. A coupling is the size of eQVzz/h, for the isotope's tabulated quadrupole moment Q (Stone, IAEA, INDC(NDS)-0833, 2021). A site's number counts its element's sites in the structure's order.", "At Nb1, Nb2, C and P, a coarser mesh of k-points may change the gradient by up to a quarter, or by 0.04 × 10²¹ V/m² where it is small."], "structure": {"cell": {"a": 3.321, "c": 11.736}, "sites": [["Nb", "2g", 0, 0, 0.3528], ["Nb", "2h", "1/3", "2/3", 0.159], ["C", "2i", "2/3", "1/3", 0.254], ["As", "1a", 0, 0, 0], ["P", "1d", "1/3", "2/3", 0.5]], "relaxed_in": "r²SCAN", "starting_structure": "a calculated one from the Open Quantum Materials Database"}, "values": {"sites": {"Nb1": {"Vzz_1e21_V_per_m2": -0.07, "asymmetry": 0.0, "isotope": "93Nb", "quadrupole_coupling_size_MHz": 0.503, "highest_NQR_line_MHz": 0.084}, "Nb2": {"Vzz_1e21_V_per_m2": 1.78, "asymmetry": 0.0, "isotope": "93Nb", "quadrupole_coupling_size_MHz": 13.8, "highest_NQR_line_MHz": 2.3}, "C": {"Vzz_1e21_V_per_m2": 0.32, "asymmetry": 0.0}, "As": {"Vzz_1e21_V_per_m2": -4.84, "asymmetry": 0.0, "Vzz_axis": "along c", "isotope": "75As", "quadrupole_coupling_size_MHz": 36.4, "highest_NQR_line_MHz": 18.2}, "P": {"Vzz_1e21_V_per_m2": -1.44, "asymmetry": 0.0}}}, "ground_state": {"method": "r²SCAN", "program": "dft", "energy_above_hull_meV_per_atom": 6, "magnetic_order": "none"}, "notes_on_the_results": {"notes": ["By Löwdin's projections, As's p orbital along the axis of Vzz holds 1.28 electrons, and the two across it 1.20 each on average. These counts move charge from anions to cations, so they compare only between sites with like neighbours, and to about 0.03 electron. In our tests an imbalance of under 0.2 electron followed the gradient poorly."]}, "run_times": {"this_property": ["r²SCAN single point with electric field gradients (8 atoms, 4,375 k-points): 15 s on 16 vCPUs (AMD EPYC).", "r²SCAN single point with electric field gradients (8 atoms, 2,166 k-points): 34 s on 4 vCPUs (AMD EPYC).", "r²SCAN single point (8 atoms, 1,125 k-points): 21 s on 4 vCPUs (AMD EPYC).", "Together these used 7.7 vCPU-minutes."]}}